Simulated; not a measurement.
{"formula": "V3Te4", "space_group": "C2/m", "property": "relaxed structure and formation energy", "method": {"name": "r²SCAN", "program": "dft", "known_error": "On magnetic metals in our tests, it missed measured formation enthalpies by 0.08 eV per atom and volumes by 2% on average. Its competing phases and elements may have used any of our builds. Put on one zero, their energies agreed within 0.13 meV per atom in nine of ten, but about one magnetic run in fifty ended in another state."}, "notes": ["The values with spin–orbit coupling rest on a further run, with no atom moved and the spins started along c. All the others leave it out.", "The hull is built from a list of measured and predicted phases of these elements, in the same method. Most of those were relaxed by a learned potential and then loosely by DFT, which in a few left the potential's cell as it was.", "In our tests the cohesive energies of 22 transition metals missed by 0.4 eV per atom on average, and a compound carries its elements' errors in proportion.", "The states at the Fermi level are averaged over about 0.1 eV.", "A label such as V1 counts that element's sites, in the structure's order.", "The formation energy is relative to bcc V and trigonal Te.", "r²SCAN can give a metal moments that are too large, or that the real one lacks, and can choose the wrong order.", "r²SCAN's large moments on V made several metals' volumes over 5% too large in our tests."], "caution": "Some of these results are doubtful; see the notes after them.", "values": {"formation_energy_eV_per_atom": -0.595, "energy_above_hull_meV_per_atom": 0, "cohesive_energy_eV_per_atom": 3.89, "band_gap_eV": 0.0, "states_at_fermi_level_per_eV_per_atom": 0.6, "unenhanced_sommerfeld_coefficient_mJ_per_K2_per_mol_of_atoms": 1.42, "density_g_per_cm3": 6.42, "volume_Å3_per_atom": 24.52, "magnetic_order": "ferromagnetic", "kind_of_order_is_decided_in_this_method": false, "net_moment_μB_per_formula_unit": 7.01, "formation_energy_with_spin_orbit_eV_per_atom": -0.588, "band_gap_with_spin_orbit_eV": 0.0, "states_at_fermi_level_with_spin_orbit_per_eV_per_atom": 0.6, "dimensions_of_bonding": 3, "is_polar": false, "nearest_neighbours_Å": {"V–Te": 2.74}, "neighbours": {"V1": "6 Te (2 at 2.77 and 4 at 2.82 Å) and 2 V at 3.20 Å [VTe₆ octahedron]", "V2": "6 Te (3 at 2.74, 2 at 2.85 and 1 at 2.86 Å) and 1 V at 3.20 Å [VTe₆ octahedron, angles 80 to 97°]", "Te1": "4 V (3 at 2.74 and 1 at 2.77 Å)", "Te2": "5 V (2 at 2.82, 2 at 2.85 and 1 at 2.86 Å)"}, "lowest_mixture_of_other_formulas": [{"formula": "VTe", "space_group": "P6_3/mmc", "share_of_atoms": 0.571, "formation_energy_eV_per_atom": -0.635, "structure_is_from": "the Materials Project"}, {"formula": "VTe2", "space_group": "Pa-3", "share_of_atoms": 0.429, "formation_energy_eV_per_atom": -0.54, "structure_is_by_analogy": true}], "energy_above_that_mixture_meV_per_atom": 0}, "measured": ["Measured at an unlisted temperature: a = 14.368 Å, b = 3.715 Å, c = 6.687 Å and β = 119.03° (Ohtani et al., Solid State Communications 71, 1179, 1989; COD 1541342). The relaxed volume is 10.0% larger. In the measured cell, the relaxed fractional coordinates put every atom within 0.13 Å of its measured place. One V atom's 3 nearest V in the measured crystal lie at a mean of 3.26 Å, and in the relaxed one the same atoms lie at a mean of 3.50 Å. Either the calculation or the measurement may be at fault, since published coordinates are often much less sure than the cell.", "Measured: volume 22.29 Å³/atom (diffraction)."], "structure": {"cell": {"a": 14.365, "b": 3.998, "c": 6.931, "beta": 120.4}, "sites": [["V", "2a", 0, 0, 0], ["V", "4i", 0.2571, 0, 0.2268], ["Te", "4i", 0.1134, 0, 0.7749], ["Te", "4i", 0.3647, 0, 0.7042]], "relaxed_in": "r²SCAN", "before_relaxation": {"source": "a calculated one from the Alexandria database", "space_group": "C2/m", "cell": {"a": 14.022, "b": 3.768, "c": 6.467, "beta": 112.1}, "sites": [["V", "2a", 0, 0, 0], ["V", "4i", 0.2421, 0, 0.2997], ["Te", "4i", 0.1509, 0, 0.8366], ["Te", "4i", 0.3969, 0, 0.6879]]}}, "notes_on_the_results": {"notes": ["DFT reaches this structure both by itself and after a learned potential has taken the relaxation's first steps. No distortion of lower symmetry was looked for, except any that an order of spins or orbitals brings, so the crystal may be unstable against one.", "The crystal's relaxation moved far from the starting structure.", "Through its 6 Te, V1 shares faces with 2 V, edges with 2 V, and corners with 12 V (V–Te–V 127 to 129°). Through its 6 Te, V2 shares a face with 1 V, edges with 6 V, and corners with 6 V (V–Te–V 127 to 129°).", "Learned potentials relaxed some other structures of this formula and put them higher, and DFT didn't calculate them, so one may still be lower. The nearest are in space groups P6_3/m and P-3m1, and are estimated to lie about 50 and 70 meV per atom higher.", "The relaxed crystal is itself among the listed phases, one from the Materials Project, and the Materials Project or the COD lists a sample in its space group.", "The magnetic order is undecided, since the lowest states are too close to rank with confidence."]}, "run_times": {"relaxation_and_ground_state": ["The learned potential PET-OMat, first guess at the structure, which DFT may not use (7 atoms): 11 s on 4 vCPUs (Intel Xeon).", "r²SCAN single point, 3 runs (7 atoms): from 9 s to 11 s (both of those: 60 k-points, spin-polarised) on 4 vCPUs (AMD EPYC), summing to 30 s.", "r²SCAN single point, 28 runs (spin-polarised): from 7 s (7 atoms, 360 k-points, light settings) to 56 s (28 atoms, 160 k-points) on 16 vCPUs (AMD EPYC), summing to 7.1 min.", "r²SCAN relaxation, 6 runs (spin-polarised): from 8 s (7 atoms, 96 k-points, 3 steps) to 1.7 min (28 atoms, 60 k-points, 8 steps) on 16 vCPUs (AMD EPYC), summing to 3.4 min.", "r²SCAN single point, 2 runs (14 atoms, spin-polarised): 7 s (36 k-points) and 38 s (280 k-points) on 16 vCPUs (AMD EPYC).", "r²SCAN relaxation (14 atoms, 120 k-points, spin-polarised, 7 steps): 68 s on 16 vCPUs (AMD EPYC).", "r²SCAN single point with band energies (7 atoms, 640 k-points, bands at 372 k-points, spin-polarised): 29 s on 16 vCPUs (AMD EPYC).", "r²SCAN single point with density of states (7 atoms, 135 k-points, 1,080-point k-mesh for the density of states, spin-polarised): 12 s on 16 vCPUs (AMD EPYC).", "r²SCAN+SOC single point with density of states (7 atoms, 135 k-points, 1,080-point k-mesh for the density of states): 2.1 min on 16 vCPUs (AMD EPYC).", "Together these used 4.1 vCPU-hours."]}}